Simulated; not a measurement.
{"formula": "Ni5InSe8", "space_group": "F-43m", "property": "magnetic ground state among collinear orders", "method": {"name": "r²SCAN", "program": "dft", "known_error": "On metals of V to Ni other than oxides and halides in our tests, it told rightly whether a magnet has a net moment or is an antiferromagnet in 82 of 96, made strong magnets' net moments 14% too large on average, and gave moments to 13 of 22 that have no magnetic order. Its competing phases and elements may have used any of our builds. Put on one zero, their energies agreed within 0.13 meV per atom in nine of ten, but about one magnetic run in fifty ended in another state."}, "notes": ["The moments are spins alone, and a site's is that within a sphere whose radius is about 0.4 of its atom's shortest bond.", "A label such as Ni1 counts that element's sites, in the structure's order.", "The polarisation is averaged over about 0.1 eV.", "In our tests r²SCAN made most magnetic metals' net moments too large, a few by over half. A weak moment can be several times too large, and even a large one may not be real.", "Without a U, r²SCAN can turn an insulating sulfide or selenide with moments into a metal, as r²SCAN did GaV₄S₈ in our tests, though most such metals had no gap in HSE06 either."], "caution": "Some of these results are doubtful; see the notes after them.", "values": {"magnetic_order": "ferrimagnetic", "kind_of_order_is_decided_in_this_method": true, "net_moment_μB_per_formula_unit": 3.0, "magnetisation_T": 0.13, "site_moments_μB": {"Ni1": -0.94, "Ni2": 0.94, "In": 0.03, "Se1": 0.05, "Se2": -0.04}, "spin_polarisation_at_fermi_level_percent": 99, "whole_band_gap_of_the_insulating_spin_eV": 0.32, "list_of_orders": [{"order": "the ground state's order (spins opposed in none of the Ni2–Ni2 pairs at 3.58 Å, none at 3.73 Å and all of the Ni1–Ni2 pairs at 4.28 Å)", "energy_meV_per_magnetic_atom": 0}, {"order": "spins opposed in none of the Ni2–Ni2 pairs at 3.58 Å, half at 3.73 Å and 3/4 of the Ni1–Ni2 pairs at 4.28 Å", "energy_meV_per_magnetic_atom": 21}, {"order": "spins opposed in half of the Ni2–Ni2 pairs at 3.58 Å, half at 3.73 Å and 3/4 of the Ni1–Ni2 pairs at 4.28 Å", "energy_meV_per_magnetic_atom": 25}]}, "structure": {"cell": {"a": 10.333}, "sites": [["Ni", "4a", 0, 0, 0], ["Ni", "16e", 0.6276, 0.6276, 0.6276], ["In", "4c", 0.25, 0.25, 0.25], ["Se", "16e", 0.3916, 0.3916, 0.3916], ["Se", "16e", 0.8664, 0.8664, 0.8664]], "relaxed_in": "r²SCAN", "starting_structure": "a calculated one from the Alexandria database"}, "ground_state": {"method": "r²SCAN", "program": "dft", "energy_above_hull_meV_per_atom": 58}, "notes_on_the_results": {"notes": ["By their coarse meshes of k-points, the list's energies can be several meV off.", "Spins are parallel out to 3.73 Å, and opposed in all of the Ni1–Ni2 pairs at 4.28 Å.", "This is the lowest state found from 11 collinear starts. The list's distances and energies, per Ni, are from rougher runs with fewer k-points, on the structure relaxed from parallel spins. Some spins of a parallel start turned over by themselves, so there is no relaxed parallel state to compare with. The list leaves out further states, from +37 up.", "It is a half-metal, with its gap in the minority spin."]}}